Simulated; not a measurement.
{"formula": "Zn3BeSe4", "space_group": "P-43m", "property": "second-order optical susceptibility", "method": {"name": "r²SCAN perturbation theory to third order, for the electrons at low frequency with the ions held", "program": "The DFT code, with our own scripts for the figures over directions", "known_error": "In our tests on 17 crystals with gaps over 1.5 eV in r²SCAN, a main entry was typically 15% from the one measured with infrared light and at worst 3 times it, in NaNO₂, and small entries were far rougher."}, "notes": ["The response has local fields but no excitons, and keeps r²SCAN's own gap, which is about 2.5 eV on its k-mesh, though a mesh can miss the band edges.", "d is half of χ⁽²⁾, in Voigt's notation with x, y and z along a, b and c. Symmetry, and Kleinman's at low frequency, gives the entries that aren't listed, and all change sign in the inverted crystal.", "A powder's d is Kurtz and Perry's root mean square over orientations, which ignores phase matching. The largest d is a size, without its sign.", "A direction in square brackets is a lattice vector's.", "The remaining notes are on the crystal's structure and ground state.", "The gap in r²SCAN is typically 20 to 30% too narrow, by our tests."], "values": {"powder_d_pm_per_V": 12.4, "largest_d_with_pump_and_harmonic_polarised_alike_pm_per_V": 17.0, "light_polarised_for_that_d": "along [111]", "d_pm_per_V": {"d14": 14.7}, "refractive_index": 2.485, "miller_ratio_pm_per_V": 0.09}, "structure": {"cell": {"a": 5.54}, "sites": [["Zn", "3c", 0, 0.5, 0.5], ["Be", "1a", 0, 0, 0], ["Se", "4e", 0.2367, 0.2367, 0.2367]], "relaxed_in": "r²SCAN", "starting_structure": "a calculated one, made by putting other elements into a structure from the Materials Project or the Crystallography Open Database and relaxing it with the learned potential PET-OMat"}, "ground_state": {"method": "r²SCAN", "program": "dft", "energy_above_hull_meV_per_atom": 17, "magnetic_order": "none"}, "notes_on_the_results": {"notes": ["Miller's ratio is the powder's d over the cube of the mean linear susceptibility. The run bounds its own numerical error at 0.06 pm/V in an entry of d."]}, "run_times": {"this_property": ["r²SCAN DFPT Raman tensors and χ⁽²⁾ with their ground state (8 atoms, 4×4×4 k-mesh, 6×6×6 k-mesh for the density and further k-points of its own for the field's response): 43 s on 16 vCPUs (AMD EPYC)."]}}